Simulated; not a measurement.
{"formula": "Ca7Cd3N2", "space_group": "Cmmm", "property": "electric field gradients and quadrupole couplings", "method": {"name": "r²SCAN", "program": "dft", "known_error": "In our tests on 74 crystals, none a known magnet or with a U, 83 quadrupole couplings lay typically 10% from the measured ones, but small ones can be far off, and in four salts with nearly degenerate d orbitals Fe's Mössbauer splittings were mostly 1.6 to 3 times too large."}, "notes": ["The gradients are for atoms at rest. Vzz is the tensor's principal value of largest size. A coupling is the size of eQVzz/h, for the isotope's tabulated quadrupole moment Q (Stone, IAEA, INDC(NDS)-0833, 2021). A site's number counts its element's sites in the structure's order.", "The gradients are those of the magnetic state, whose order, uneven filling of the orbitals or slight distortion can give a site a gradient or an asymmetry that the structure's symmetry forbids. Where it makes a site's atoms differ, the largest is given. An NQR line leaves out the hyperfine field of that order, which would split it.", "The remaining notes are on the crystal's structure and ground state.", "r²SCAN can give a metal moments that are too large, or that the real one lacks, and can choose the wrong order."], "caution": "Some of these results are doubtful; see the notes after them.", "structure": {"cell": {"a": 4.884, "b": 24.809, "c": 4.884}, "sites": [["Ca", "2a", 0, 0, 0], ["Ca", "4i", 0, 0.1953, 0], ["Ca", "4i", 0, 0.4001, 0], ["Ca", "4j", 0, 0.099, 0.5], ["Cd", "2c", 0.5, 0, 0.5], ["Cd", "4j", 0, 0.2912, 0.5], ["N", "4i", 0, 0.1013, 0]], "relaxed_in": "r²SCAN", "starting_structure": "a calculated one, made by putting other elements into a structure from the Materials Project or the Crystallography Open Database and relaxing it with the learned potential PET-OMat"}, "values": {"sites": {"Ca1": {"Vzz_1e21_V_per_m2": -7.16, "asymmetry": 0.05, "isotope": "43Ca", "quadrupole_coupling_size_MHz": 7.06, "highest_NQR_line_MHz": 1.51}, "Ca2": {"Vzz_1e21_V_per_m2": -4.73, "asymmetry": 0.11, "isotope": "43Ca", "quadrupole_coupling_size_MHz": 4.66, "highest_NQR_line_MHz": 0.998}, "Ca3": {"Vzz_1e21_V_per_m2": -8.83, "asymmetry": 0.0, "isotope": "43Ca", "quadrupole_coupling_size_MHz": 8.71, "highest_NQR_line_MHz": 1.87}, "Ca4": {"Vzz_1e21_V_per_m2": -9.05, "asymmetry": 0.05, "isotope": "43Ca", "quadrupole_coupling_size_MHz": 8.93, "highest_NQR_line_MHz": 1.91}, "Cd1": {"Vzz_1e21_V_per_m2": -2.21, "asymmetry": 0.72}, "Cd2": {"Vzz_1e21_V_per_m2": null}, "N": {"Vzz_1e21_V_per_m2": 0.1, "asymmetry": 0.88, "Vzz_axis": "along c (towards a neighbouring Ca)", "isotope": "14N", "quadrupole_coupling_size_MHz": 0.051, "highest_NQR_line_MHz": 0.05}}}, "ground_state": {"method": "r²SCAN", "program": "dft", "energy_above_hull_meV_per_atom": 1, "magnetic_order": "antiferromagnetic"}, "notes_on_the_results": {"notes": ["In 10²¹ V/m², Vzz comes out as −1.6 (asymmetry 0.01) at Cd2. That isn't given as a value, since it changes much with the k-points.", "At N, a coarser mesh of k-points changes the gradient by 7%.", "By Löwdin's projections, N's p orbital along the axis of Vzz holds 1.46 electrons, and the two across it 1.46 each on average. These counts move charge from anions to cations, so they compare only between sites with like neighbours, and to about 0.03 electron. In our tests an imbalance of under 0.2 electron followed the gradient poorly.", "At Ca1, Ca2, Ca3, Ca4 and Cd1, a coarser mesh of k-points may change the gradient by up to a quarter, or by 0.04 × 10²¹ V/m² where it is small.", "Where the asymmetry is near 1, Vzz's sign and axis say little."]}, "run_times": {"this_property": ["r²SCAN single point with electric field gradients, 2 runs (24 atoms, spin-polarised): 99 s (200 k-points) and 1.9 min (320 k-points) on 16 vCPUs (Intel Xeon).", "r²SCAN single point (24 atoms, 200 k-points, spin-polarised): 1.9 min on 16 vCPUs (Intel Xeon).", "Together these used 87 vCPU-minutes."]}}